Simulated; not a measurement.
{"subject": "SiGe with Mg on 6.25% of the Ge sites (1.5×10²¹ cm⁻³)", "series": ["Dopants on 6.25% of the Ge sites of SiGe (1.5×10²¹ cm⁻³)", "Mg on Ge in SiGe"], "host": {"name": "SiGe", "space_group": "F-43m", "conventional_vectors_ang": {"a": [5.547, 0.0, 0.0], "b": [0.0, 5.547, 0.0], "c": [0.0, 0.0, 5.547]}, "about": "Its lattice was relaxed beforehand in our DFT code, with r²SCAN. It's an ordered model of an alloy whose real crystals are usually disordered.", "conduction_edge_at": "0.83 of the way from Γ to X", "valence_edge_at": "Γ"}, "cell": {"about": "One neutral dopant in a periodic cell with the undoped lattice, so the dopants form an ordered array, all of them substitutional, with no pairs, clusters or compensating defects. It doesn't show whether so much can be dissolved, or how much of it would be active in a real sample. In particular, one neutral dopant can't form a negative DX centre by taking another's electron.", "formula": "Ge15Si16Mg", "nearest_dopants_apart_ang": 9.6, "vectors_ang": [[-5.547, 5.547, 5.547], [5.547, -5.547, 5.547], [5.547, 5.547, -5.547]]}, "structure": {"method": "r²SCAN in VASP 6.6.1 (our patched build), on a k-mesh of 3×3×3, through Γ, with our own optimiser. PBEsol first relaxed 6 starts with no symmetry in a cell of 64 atoms: the dopant on its site, with its neighbours moved out or in, with a bond broken in either of two ways, and shaken. r²SCAN then relaxed the lowest few there, each with the symmetry that it nearly had, and the best once more with no symmetry and a bond stretched. The lowest, and up to three others that might be lower at this concentration, were then relaxed in this cell. A form with less symmetry is taken only if it's lower by about 0.03 eV. In r²SCAN, a dopant whose valence differs from the replaced atom's began with a moment, and unless one is given lost it, or was lower without it. A hybrid's own relaxation, which wasn't run, might trap a carrier that this leaves free.", "site": "Ge site, beside 4 Si", "point_group": "-43m", "keeps_the_site's_symmetry": true, "dopant's_move_ang": 0.0, "bonds_ang": ["Si 2.542", "Si 2.542", "Si 2.542", "Si 2.542"], "the_replaced_atom's_bonds_ang": ["Si 2.402", "Si 2.402", "Si 2.402", "Si 2.402"], "atoms_near_the_dopant_ang": ["Mg 0.000 0.000 0.000", "Si 1.468 -1.468 -1.468", "Si -1.468 -1.468 1.468", "Si -1.468 1.468 -1.468", "Si 1.468 1.468 1.468", "Ge -0.007 -2.794 2.794", "Ge -0.007 2.794 -2.794", "Ge -2.794 -0.007 2.794", "Ge 2.794 2.794 0.007", "Ge 2.794 0.007 2.794", "Ge -2.794 2.794 -0.007", "Ge 0.007 2.794 2.794", "Ge 0.007 -2.794 -2.794", "Ge 2.794 -0.007 -2.794", "Ge 2.794 -2.794 -0.007", "Ge -2.794 0.007 -2.794", "Ge -2.794 -2.794 0.007"]}, "lattice_strain": {"method": "r²SCAN in VASP 6.6.1 (our patched build): the doped cell's stress, less the undoped cell's and corrected for the plane waves' cutoff and the forces left on its atoms, over the host's stiffness. This is the strain that would free the cell, to first order, averaged over the dopant's orientations. It includes the free carriers' own effect. The bands below are at the undoped lattice, and the gap's further change is the undoped host's under this strain, in r²SCAN.", "known_error": "Against measured lattices, for 17 dopants in Si, Ge, diamond, GaAs, GaSb and two oxides, the median error in the strain over the dopants' density was 0.25 Å³, or 9%, with every sign right, which passed our check. In those oxides, Nb's in SrTiO₃ was 1% too large, and Sn's in In₂O₃ 37% too small. It has no layered host.", "mean_linear_strain_percent": 0.507, "linear_strain_over_the_dopants'_density_ang3": 3.46, "gap's_further_change_eV": 0.023}, "bands": {"method": "Each method is a self-consistent run in VASP 6.6.1 (our patched build) on the structure above, with a Gaussian smearing of 0.08 eV and no spin–orbit coupling. Our own script unfolds its orbitals by projecting them on the host's Bloch states. A doped cell's band edge is where most of the weight of the host's edge state has gone, so the dopant's own states may lie in the gap beyond it. Where the dopant splits degenerate states, an edge or valley is the mean of those that fold onto one k-point of the cell. Changes are from the same cell with no dopant, and an edge's own shift is against the mean potential at the cores of the host's atoms beyond the dopant's neighbours. A share on an atom is that of the weight within all the atoms' spheres. Carriers count as free where over half of their orbital (or 35%, if that gives a whole number of them) lies on the host's few states nearest the edge, or nearly all on its nearest dozen, and the edge itself holds some. Two filled orbitals that share one such state evenly count as one. The plane waves reach 330 eV, with the PAW files Ge_GW, Mg_GW and Si_GW. The undoped host's Fermi surface for that many carriers comes from fine k-meshes of its primitive cell, in the same method, at 0 K, and gives the rigid bands' values. The unfolded band's shift and slope at 4 pairs of k-points then give the values with the dopant, and those with the same carriers in a uniform background in its place. Those points lie away from the array's Bragg planes, on HSE06's surface for the nearest of 0.5, 1, 2 or 3 carriers in the cell. An ordered array also slows an orbital just by mixing in the host's states that it folds nearby, as a random alloy wouldn't. So the slope is divided by that which the same mixture of up to 14 of the nearest would have in the rigid bands. The Fermi level and the edges keep the array's repulsion between those states, except among nearly level ones, whose mean is taken. The optical mass is ne²/ε₀ωp², with ωp unscreened, so a measured plasma edge lies lower by about √ε∞. It has no enhancement by phonons. None of these functionals has the carriers' dynamical screening, which narrows a real doped crystal's gap, and only the hybrid has part of their exchange. The array folds host states near the valence edge onto each other, and the dopant's self-consistent potential mixes them. The scattering potential is the root-mean-square matrix element between those that first become nearly level, about 0.36 eV from the edge and 0.80 Å⁻¹ apart, times the cell's volume. Where a second band is nearly level at the same wavevector, the mean includes the element with it too, which may be zero by symmetry. In the Born approximation the rate of scattering between them goes as its square. It isn't a mobility, and says nothing of scattering between other states. It's left out where the dopant mixes them strongly with further levels. Levels are from the doped cell's valence edge, and their ranges are over the k-points that were run. The dopant's own are the states with over a quarter of their weight on it, within the energies that were looked at. For these levels, an edge that isn't well defined is taken as the undoped cell's, aligned by the potential at the cores, or, in a cell with no free carriers or partly filled band, as its lowest empty level, if that is higher.", "known_error": "The masses missed our check against measured plasma energies: for 10 pairs of host and dopant, HSE06's median error was 32%, and the meta-GGAs' 19 to 34%. In HSE06, Mo in In₂O₃ got no mass, and counts as a miss. P in Ge was within 1%, Sn in In₂O₃ about 10% too light, C in GaAs 45% too heavy, and Nb in SrTiO₃ 65% too light. Two labs' masses for Al in ZnO themselves differ by a factor of 1.8. The rise of the absorption edge, or of the Fermi level over the valence edge, missed our check: for 10 donors in oxides and GaN, HSE06's was always above the measured one, by a median of 0.24 eV, or 82%, and the meta-GGAs' by 0.23 to 0.29 eV. It had the right order in 39 of the 41 pairs of one lab's samples that differ by over 0.05 eV. The gap's narrowing by carriers missed our check: for Si in β-Ga₂O₃ and Zn in GaAs, HSE06 gave only about 12% of that inferred from measurements, and the meta-GGAs about 5%. Which of a dopant's carriers are bound, and its own levels, weren't checked against measurements, and one dopant in a cell can't be a mixture of charge states. Mo on 6.25% of In₂O₃'s In sites has no free electrons here in HSE06, though measured Mo-doped films have 2 to 5×10²⁰ cm⁻³. In our tests on F in ZnO and Al in Si, a cutoff of 620 eV with finer grids moved the meta-GGAs' change of gap, Fermi level and mass by at most 1%. For Al in 54 atoms of Si, a finer k-mesh moved HSE06's by 3%, 1% and under 1%. The array's shape matters. For 147 dopants in two shapes of cell, scaled to one concentration, r²SCAN's change of gap differed by a median of 0.012 eV (28% of it), and for one in ten by over 0.04 eV, or more than its own size. Between two shapes of cell, for 120 donors and acceptors in r²SCAN, the dopant's effect on the Fermi level differed by a median of 0.006 eV (2% of its depth), and for one in ten by over 0.04 eV (9%). Its effect on the mass differed by under 4% of the mass for nine in ten.", "HSE06, a screened hybrid": {"k_mesh": "2×2×2, shifted off Γ", "spin": "It was started with a moment, and the array's moments are all parallel. An edge's level is the two spins' mean.", "outcome": "The dopant mixes so strongly with the host's valence band that its holes are neither clearly free nor clearly bound, so they are given no number, Fermi level or mass.", "moment_bohr_magnetons": {"in_the_dopant's_sphere": 0.06, "in_its_neighbours'": 0.44}, "undoped_gap_eV": 1.091, "conduction_edge": {"shift_eV": 0.119, "weight_kept_percent": 94, "on_the_dopant_percent": 1.0, "minority_spin_over_majority_eV": 0.047}, "valence_edge": {"note": "It isn't well defined, since the dopant spreads its weight over levels that lie well apart.", "split_in_the_minority_spin_between": [{"shift_eV": -0.644, "weight_percent": 34}, {"shift_eV": 0.745, "weight_percent": 62}]}, "next_valleys": [{"band": "conduction", "at": "L", "from_the_edge_when_undoped_eV": 0.426, "change_eV": null}], "impurity_bands_in_the_gap": [{"spin": "minority", "range_at_its_few_k_points_eV": [-0.02, 0.74], "on_the_dopant_percent": 6, "on_its_neighbours_percent": 37, "can_hold_electrons": 2}], "energies_looked_at_eV": [-0.9, 3.1], "notes": ["Its k-mesh is too coarse to give a wide band's mean level or filling, and may part one such band into several entries."]}, "r²SCAN, a meta-GGA": {"k_mesh": "6×6×6, shifted off Γ", "spin": "It was started with a moment, and lost it.", "outcome": "Each dopant gives 2 free holes to the host's valence band, or 2.9×10²¹ cm⁻³.", "undoped_gap_eV": 0.774, "gap_change_eV": -0.278, "conduction_edge": {"shift_eV": 0.154, "weight_kept_percent": 94, "on_the_dopant_percent": 0.9}, "valence_edge": {"shift_eV": 0.433, "weight_kept_percent": 74, "on_the_dopant_percent": 3.0, "split_between": [{"shift_eV": -0.74, "weight_percent": 23}, {"shift_eV": 0.433, "weight_percent": 74}]}, "next_valleys": [{"band": "conduction", "at": "L", "from_the_edge_when_undoped_eV": 0.421, "change_eV": null}], "free_holes": {"undoped_in_a_uniform_background": {"gap_change_eV": 0.064, "fermi_level_below_the_valence_edge_eV": 0.668, "optical_mass_in_electron_masses": 0.391, "unscreened_plasma_energy_eV": 3.21}, "undoped_with_rigid_bands": {"fermi_level_below_the_valence_edge_eV": 0.673, "optical_mass_in_electron_masses": 0.387, "unscreened_plasma_energy_eV": 3.23, "states_at_the_fermi_level_per_eV_cm3": 7.8e+21}, "rigid_bands'_change_with_spin_orbit_coupling": {"fermi_level's_depth_eV": 0.057, "optical_mass_percent": 3}}, "scattering_potential_for_holes_eV_ang3": 210.0, "notes": ["We couldn't follow the unfolded band at the sampled k-points, where the dopant mixes strongly with it or another band crosses it, so it's given no Fermi level or mass.", "It may also have a state with a moment, as another method does. Their energies weren't compared."]}, "TASK, a meta-GGA made for band gaps": {"k_mesh": "6×6×6, shifted off Γ", "spin": "It was started with a moment, and lost it.", "outcome": "Each dopant gives 2 free holes to the host's valence band, or 2.9×10²¹ cm⁻³.", "undoped_gap_eV": 1.105, "gap_change_eV": -0.318, "conduction_edge": {"shift_eV": 0.158, "weight_kept_percent": 94, "on_the_dopant_percent": 0.7}, "valence_edge": {"shift_eV": 0.476, "weight_kept_percent": 75, "on_the_dopant_percent": 2.7, "split_between": [{"shift_eV": -0.828, "weight_percent": 22}, {"shift_eV": 0.477, "weight_percent": 75}]}, "next_valleys": [{"band": "conduction", "at": "L", "from_the_edge_when_undoped_eV": 0.541, "change_eV": null}], "free_holes": {"undoped_in_a_uniform_background": {"gap_change_eV": 0.07, "fermi_level_below_the_valence_edge_eV": 0.739, "optical_mass_in_electron_masses": 0.364, "unscreened_plasma_energy_eV": 3.33}, "undoped_with_rigid_bands": {"fermi_level_below_the_valence_edge_eV": 0.744, "optical_mass_in_electron_masses": 0.361, "unscreened_plasma_energy_eV": 3.35, "states_at_the_fermi_level_per_eV_cm3": 7e+21}}, "scattering_potential_for_holes_eV_ang3": 230.0, "notes": ["We couldn't follow the unfolded band at the sampled k-points, where the dopant mixes strongly with it or another band crosses it, so it's given no Fermi level or mass.", "It may also have a state with a moment, as another method does. Their energies weren't compared."]}, "LAK, a meta-GGA made for gaps and bonding": {"k_mesh": "6×6×6, shifted off Γ", "spin": "It was started with a moment, and lost it.", "outcome": "Each dopant gives 2 free holes to the host's valence band, or 2.9×10²¹ cm⁻³.", "undoped_gap_eV": 1.112, "gap_change_eV": -0.296, "conduction_edge": {"shift_eV": 0.159, "weight_kept_percent": 94, "on_the_dopant_percent": 0.9}, "valence_edge": {"shift_eV": 0.455, "weight_kept_percent": 72, "on_the_dopant_percent": 3.3, "split_between": [{"shift_eV": -0.719, "weight_percent": 24}, {"shift_eV": 0.455, "weight_percent": 72}]}, "next_valleys": [{"band": "conduction", "at": "L", "from_the_edge_when_undoped_eV": 0.45, "change_eV": null}], "free_holes": {"undoped_in_a_uniform_background": {"gap_change_eV": 0.059, "fermi_level_below_the_valence_edge_eV": 0.655, "optical_mass_in_electron_masses": 0.406, "unscreened_plasma_energy_eV": 3.15}, "undoped_with_rigid_bands": {"fermi_level_below_the_valence_edge_eV": 0.66, "optical_mass_in_electron_masses": 0.402, "unscreened_plasma_energy_eV": 3.17, "states_at_the_fermi_level_per_eV_cm3": 7.8e+21}}, "scattering_potential_for_holes_eV_ang3": 220.0, "notes": ["We couldn't follow the unfolded band at the sampled k-points, where the dopant mixes strongly with it or another band crosses it, so it's given no Fermi level or mass.", "It may also have a state with a moment, as another method does. Their energies weren't compared."]}}, "run_times": ["PBEsol relaxation of a doped cell in VASP, 6 runs (64 atoms): 207 to 317 s each on 8 vCPUs (AMD EPYC, Intel Xeon).", "r²SCAN relaxation of a doped cell in VASP (64 atoms): 349 s on 16 vCPUs (AMD EPYC).", "r²SCAN relaxation of a doped cell in VASP (64 atoms): 933 s on 32 vCPUs (AMD EPYC).", "r²SCAN relaxation of a doped cell in VASP (32 atoms): 695 s on 8 vCPUs (AMD EPYC).", "r²SCAN stress of the doped cell in VASP (32 atoms): 807 s on 8 vCPUs (AMD EPYC).", "r²SCAN stress of the undoped cell in VASP (32 atoms): 295 s on 8 vCPUs (AMD EPYC).", "r²SCAN bands of the doped cell in VASP (32 atoms): 658 s on 16 vCPUs (AMD EPYC).", "r²SCAN bands of the undoped cell in VASP (32 atoms): 330 s on 16 vCPUs (Intel Xeon).", "r²SCAN bands of the undoped cell with carriers in a uniform background in VASP (32 atoms): 178 s on 16 vCPUs (AMD EPYC).", "TASK bands of the doped cell in VASP (32 atoms): 506 s on 16 vCPUs (AMD EPYC).", "TASK bands of the undoped cell in VASP (32 atoms): 312 s on 16 vCPUs (AMD EPYC).", "TASK bands of the undoped cell with carriers in a uniform background in VASP (32 atoms): 210 s on 16 vCPUs (AMD EPYC).", "LAK bands of the doped cell in VASP (32 atoms): 545 s on 16 vCPUs (AMD EPYC).", "LAK bands of the undoped cell in VASP (32 atoms): 287 s on 16 vCPUs (AMD EPYC).", "LAK bands of the undoped cell with carriers in a uniform background in VASP (32 atoms): 185 s on 16 vCPUs (AMD EPYC).", "HSE06 bands of the doped cell in VASP (32 atoms): 1,682 s on 32 vCPUs (AMD EPYC).", "HSE06 bands of the undoped cell in VASP (32 atoms): 601 s on 32 vCPUs (AMD EPYC).", "HSE06 bands of the undoped cell with carriers in a uniform background in VASP (32 atoms): 289 s on 32 vCPUs (AMD EPYC)."]}